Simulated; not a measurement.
{"formula": "Ba8PdZn2", "space_group": "C2/m", "property": "orbital make-up of the electronic states", "method": {"name": "r²SCAN+rVV10, with Löwdin's projections of the states", "program": "our DFT code", "known_error": "In our tests on 61 crystals, our DFT code and VASP agreed within 0.05 eV on a centre and 1 point on a share nine times in ten, but another choice of orbitals often changes a share by 10 to 60% of itself, and typically moves a centre by 0.1 eV, or by 0.3 for an early metal's d and 0.7 for a metal's p."}, "notes": ["Our DFT code projects the states on free atoms' orbitals, made orthogonal by Löwdin's method, and our own script averages over energy, so counts and shares are approximate.", "The remaining notes are on the crystal's structure and ground state.", "r²SCAN+rVV10 can give a metal moments that are too large, or that the real one lacks, and can choose the wrong order."], "caution": "The crystal's structure or ground state is in some doubt; see the notes after the results.", "structure": {"cell": {"a": 15.651, "b": 8.398, "c": 8.474, "beta": 90.55}, "sites": [["Ba", "4i", 0.1972, 0, 0.1057], ["Ba", "4i", 0.2918, 0, 0.594], ["Ba", "8j", 0.0378, 0.2511, 0.7477], ["Pd", "2a", 0, 0, 0], ["Zn", "4i", 0.0878, 0, 0.4569]], "relaxed_in": "r²SCAN+rVV10", "starting_structure": "a calculated one from the Alexandria database"}, "values": {"filled_shells": null, "shares_at_the_fermi_level_percent": null}, "ground_state": {"method": "r²SCAN+rVV10", "program": "our DFT code", "energy_above_hull_meV_per_atom": 63, "magnetic_order": "ferrimagnetic", "kind_of_order_is_decided_in_this_method": false}, "notes_on_the_results": {"notes": ["A run for this analysis departs from the ground state's: a moment differs by 1.11 μB. So one of the two isn't converged, or they are in different states. For that reason its figures, which follow, don't count as the crystal's values. Filled states per atom, of the shells that this analysis covers, with their centre, and in brackets their mean energies around the 10% and the 90% mark: Ba 5p, 6.0 electrons at −14.52 eV (−14.78 to −14.27); Pd 4d, 9.7 electrons at −3.20 eV (−3.32 to −3.10); Zn 3d, 10.0 electrons at −7.34 eV (−7.48 to −7.20). Energies are from the Fermi level, and states are counted down to −12 eV, or −17 for Ba 5p and Zn 3d. A shell may have gaps between its marks, and a little weight in a distant band can pull either one far out.", "A run for this analysis departs from the ground state's: a moment differs by 1.11 μB. So one of the two isn't converged, or they are in different states. For that reason its figures, which follow, don't count as the crystal's values. States at the Fermi level, per eV and per atom of each element: Ba 5d 0.807, Pd 4d 0.055 and Zn 3d 0.003. So the states there are 76% Ba 5d, 1% Pd 4d and 24% in other orbitals. The d shell of Ba is wide enough to take in part of its neighbours' states, so its share can be too high. All the states, of both spins, per eV and atom: 0.776 at the Fermi level. Below it they average 0.867 over 0.3 eV and 0.784 over 1.5 eV, and above it 1.024 and 1.432. Within 1.5 eV of the Fermi level, and averaged over about 0.1 eV, that density is highest (1.83) at +1.20 eV. It is lowest (0.48) at −1.35 eV.", "The remaining notes are on the crystal's structure and ground state.", "The magnetic order is undecided, since a rougher run with opposed spins, which are slight within the atomic spheres, ended near or below parallel spins and wasn't followed up."]}, "run_times": {"this_property": ["Our DFT code, r²SCAN+rVV10 single point with density of states, 2 runs (11 atoms, 5×5×5 k-mesh, 648-point k-mesh for the density of states, spin-polarised): 10 to 12 min each on 16 vCPUs (AMD EPYC).", "Our DFT code, r²SCAN+rVV10 single point with density of states, 4 runs (11 atoms, 448 k-points, 648-point k-mesh for the density of states, spin-polarised): 8.2 to 28 min each on 32 vCPUs (AMD EPYC), summing to 68 min.", "Our DFT code, r²SCAN+rVV10 single point with density of states, with its SCF unconverged, 2 runs (11 atoms, 448 k-points, 648-point k-mesh for the density of states, spin-polarised): 11 to 13 min each on 16 vCPUs (AMD EPYC).", "Together these used 49 vCPU-hours.", "Of these, the runs added for the analysis of the shells (methods run: r²SCAN+rVV10) used 25 vCPU-hours.", "Of these, the runs added for the analysis of the Fermi level (methods run: r²SCAN+rVV10) used 24 vCPU-hours.", "A calculation may also rest on runs that weren't added for it."]}}